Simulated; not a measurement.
{"formula": "TlFeAlF6", "space_group": "C2", "property": "magnetic ground state among collinear orders", "method": {"name": "r²SCAN+U (U = 2.5 eV on Fe)", "program": "dft", "known_error": "On oxides and halides with a U in our tests, it told rightly whether a magnet has a net moment or is an antiferromagnet in 158 of 184, missed measured ordered moments by 0.3 μB on average, and gave an order to 10 of 11 that really have none. Its competing phases and elements may have used any of our builds. Put on one zero, their energies agreed within 0.13 meV per atom in nine of ten, but about one magnetic run in fifty ended in another state."}, "notes": ["The moments are spins alone, and a site's is that within a sphere whose radius is about 0.4 of its atom's shortest bond.", "The values with spin–orbit coupling rest on a further run, with no atom moved and the spins started along c. All the others leave it out.", "The crystal's structure is within 0.1 Å of space group P312.", "In our tests on five chlorides and bromides, the gap in r²SCAN with a U was up to 1.5 eV too narrow. We have tested no fluoride, whose gap may be several eV too narrow.", "With spin–orbit coupling a gap in r²SCAN+U is usually too narrow, so it needn't be nearer the real one than the gap without.", "With a U, an order of the d orbitals can distort a crystal far more than it really does."], "caution": "Some of these results are doubtful; see the notes after them.", "structure": {"cell": {"a": 5.265, "b": 9.155, "c": 5.958, "beta": 90.06}, "sites": [["Tl", "2a", 0, 0, 0], ["Fe", "2b", 0, 0.3342, 0.5], ["Al", "2b", 0, 0.6673, 0.5], ["F", "4c", 0.1196, 0.5183, 0.3277], ["F", "4c", 0.1577, 0.8005, 0.3249], ["F", "4c", 0.2129, 0.1792, 0.3309]], "relaxed_in": "r²SCAN+U (U = 2.5 eV on Fe)", "starting_structure": "a calculated one from the Alexandria database"}, "values": {"magnetic_order": "ferromagnetic", "kind_of_order_is_decided_in_this_method": false, "net_moment_μB_per_formula_unit": 4.0, "magnetisation_T": 0.32, "site_moments_μB": {"Fe": 3.5}, "with_spin_orbit": {"sizes_of_spin_moments_μB": {"Fe": 3.5}, "net_spin_moment_μB_per_formula_unit": 4.0}, "without_it_on_the_same_k_points": {"sizes_of_spin_moments_μB": {"Fe": 3.5}, "net_spin_moment_μB_per_formula_unit": 4.0}, "list_of_orders": [{"order": "spins opposed in none of the Fe–Fe pairs at 5.27 Å, all at 5.28 Å and all at 5.96 Å", "energy_meV_per_magnetic_atom": -0.1}, {"order": "spins opposed in all of the Fe–Fe pairs at 5.27 Å, half at 5.28 Å and all at 5.96 Å", "energy_meV_per_magnetic_atom": 0.0}, {"order": "spins opposed in none of the Fe–Fe pairs at 5.27 Å, all at 5.28 Å and none at 5.96 Å", "energy_meV_per_magnetic_atom": 0.0}, {"order": "spins opposed in all of the Fe–Fe pairs at 5.27 Å, half at 5.28 Å and none at 5.96 Å", "energy_meV_per_magnetic_atom": 0.0}, {"order": "parallel spins", "energy_meV_per_magnetic_atom": 0}]}, "ground_state": {"method": "r²SCAN+U", "program": "dft", "energy_above_hull_meV_per_atom": 33}, "notes_on_the_results": {"notes": ["By their coarse meshes of k-points, the list's energies can be several meV off.", "The lowest orders that were compared lie within 1 meV per magnetic atom of each other, so in this method the crystal would order only below about 10 K, if at all, unless other pairs of spins couple more strongly.", "The crystal's relaxation began in space group P312 with 9 atoms in the primitive cell, and didn't keep that symmetry.", "The magnetic order is undecided, since the lowest states are too close to rank with confidence. One of them has opposed spins and no net moment, and the values are for another.", "No state is clearly lower than this one, of those found from seven collinear starts. The list's distances and energies, per Fe, are from rougher runs with fewer k-points, on the structure relaxed from parallel spins. With the full k-points, and relaxed only where that promised a gain, the best other state lies 0.1 meV per Fe lower. That is so slight that parallel spins are shown by convention. The gap depends on the order: in r²SCAN+U and on the same k-points, another state, with opposed spins and no net moment, has a gap that is 0.06 eV wider. The list leaves out further states, from 0.0 up.", "The electrons with a U may settle in several states, and this is the lowest that a search found in this cell. The orbitals with a U have less symmetry than the starting structure, and the atoms were free to follow."]}}